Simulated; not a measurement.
{"formula": "Ti4N5", "space_group": "I4/m", "property": "plasma frequency and Fermi velocity", "method": {"name": "r²SCAN", "program": "The DFT code and BoltzTraP2 26.3.1", "known_error": "In our tests on 28 metals, its plasma frequencies missed the measured ones by 13% in the median and were mostly too high, most of all in the magnets Fe and FeSn, at 1.7 and 2.6 times the measured."}, "notes": ["BoltzTraP2 interpolated the bands from 352 irreducible k-points. The sums over the Fermi surface are at 300 K, without spin–orbit coupling. The plasma frequency is Drude's, unscreened. All electrons are taken to have one mean free path λ, which isn't calculated. Correlations that make electrons heavier are left out."], "values": {"plasma_frequency_eV": 3.53, "rms_fermi_velocity_1e5_m_per_s": 4.68, "resistivity_times_mean_free_path_1e-16_ohm_m2": 18.9, "lowest_plasma_frequency_eV": 3.4, "highest_plasma_frequency_eV": 3.77, "resistivity_times_mean_free_path_along_best_axis_1e-16_ohm_m2": 17.6, "resistivity_times_mean_free_path_along_worst_axis_1e-16_ohm_m2": 19.6}, "structure": {"cell": {"a": 6.655, "c": 4.133}, "sites": [["Ti", "8h", 0.1035, 0.2893, 0], ["N", "2a", 0, 0, 0], ["N", "8h", 0.1857, 0.6088, 0]], "relaxed_in": "r²SCAN", "starting_structure": "a calculated one from the Alexandria database"}, "ground_state": {"method": "r²SCAN", "program": "dft", "energy_above_hull_meV_per_atom": 43, "magnetic_order": "none"}, "notes_on_the_results": {"notes": ["The plasma frequency is 3.40 eV in the ab plane and 3.77 along c, with a root mean square of 3.53.", "The resistivity times λ is 19.6 × 10⁻¹⁶ Ω m² in the ab plane and 17.6 along c, with a harmonic mean of 18.9."]}, "run_times": {"this_property": ["r²SCAN single point with band energies (9 atoms, 500 k-points, bands at 112 k-points): 9 s on 4 vCPUs (AMD EPYC).", "r²SCAN single point with band energies, 2 runs (9 atoms, 500 k-points): 5 s (bands at 320 k-points) and 7 s (bands at 352 k-points) on 16 vCPUs (AMD EPYC).", "BoltzTraP2, band interpolation and Boltzmann transport, 2 runs (9 atoms, 3 bands): 5 s (352 irreducible k-points) and 7 s (112 irreducible k-points) on 4 vCPUs (Intel Xeon).", "Together these used 4.6 vCPU-minutes."]}}